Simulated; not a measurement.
{"material": "amorphous Y₃₄Hf₃₃Si₃₃ oxide", "family": "amorphous high-κ oxides", "design": {"base": "Hf", "second": "Y", "second_percent": 34, "third": "Si", "third_percent": 33, "fourth": null, "fourth_percent": 0, "nitrogen": 0}, "nominal_atomic_percent": {"Hf": 11.66, "O": 64.66, "Si": 11.66, "Y": 12.01}, "method": "One cell of this glass, which learned potentials quenched from the melt and DFT then relaxed. One cell's values scatter about the glass's. Springs kept the hot anions from pairing. So fast a quench leaves more disorder than a real glass has, and the composition may really crystallise or unmix. VASP then calculated the cells in r²SCAN+rVV10 at one k-point, without spin. A cell counts as relaxed if no force is over 0.15 eV/Å. A learned potential proposes how the ions follow a strain or a field, and directions in which it slides are pinned. That can leave one cell's modulus a fifth too high. The moduli are Voigt's averages, an upper bound. Neighbours are counted within 1.32 times the cation's usual distance to its three nearest anions, and their means are over the cations. The mean bond length averages each kind of bond's median. The formation energy is from the elements' crystals and molecules, whose runs had their own cutoff and k-meshes, with no correction. The electrons' responses are plain r²SCAN's. The spectrum is of independent electrons on a finer mesh, with the empty bands raised by HSE06's shift. Tauc's line is fitted where α is 30,000 to 200,000 per cm, and no gap is given where it ends well below the cells' lowest transitions. The index is at 633 nm, from ε∞ in a finite field, with that spectrum's dispersion.", "check_against_measurements": {"summary": "Against measurements on dense films and bulk glasses of oxides and oxynitrides, this method's mean error, and its root-mean-square error in a change, were: density 1% low and 5% (45 cases); Young's modulus 18% low and 21% (29 cases); index 1% high and 3% (34 cases); dielectric constant κ 3% low and 37% (76 cases); Tauc gap 13% low and 23% (31 cases, and 1 with no value). Over amorphous materials of all sorts, they were 1% high and 2% for 50 bond lengths, and 1% high and 13% for 53 coordination numbers. No formation energy or thermal conductivity was compared.", "properties": {"density": {"bar": "met", "least_change_taken_as_resolved": "12%"}, "Young's modulus": {"bar": "missed, with an error in a change of 21% (23% among films), against a bar of 11% and 64% for predicting no change", "least_change_taken_as_resolved": "26%"}, "refractive index": {"bar": "missed, with an error in a change of 4.1% among films, against a bar of 3.5% and 19% for predicting no change", "least_change_taken_as_resolved": "7%"}, "dielectric constant κ": {"bar": "missed, with an error in a change of 37% (45% among films), against a bar of 15% and 90% for predicting no change", "least_change_taken_as_resolved": "57%"}, "Tauc gap": {"bar": "missed, with an error in a change of 23%, against a bar of 9% and 39% for predicting no change", "least_change_taken_as_resolved": "26%"}, "mean bond length": {"bar": "missed, with an error in a change of 2.7% among films, against a bar of 2% and 22% for predicting no change", "least_change_taken_as_resolved": "4%"}, "mean coordination number": {"bar": "missed, with an error in a change of 13% (15% among films), against a bar of 10% and 69% for predicting no change", "least_change_taken_as_resolved": "17%"}}}, "atoms_in_the_cell": {"Hf": 12, "O": 66, "Si": 12, "Y": 12}, "density_g_per_cm3": 5.506, "youngs_modulus_gpa": 101.572, "mean_coordination": 5.361, "mean_bond_length_angstrom": 2.042, "formation_energy_ev_per_atom": -3.511, "static_dielectric_constant": 12.356, "refractive_index": 1.832, "tauc_gap_ev": 5.93, "bulk_modulus_gpa": 86.373, "shear_modulus_gpa": 38.946, "electronic_dielectric_constant": 3.279, "hse06_gap_between_levels_at_gamma_ev": 5.302, "failures": [], "structure_from_the_learned_potential": {"cubic_cell_side_angstrom": 11.166, "positions_angstrom": {"Hf": [[10.41, 6.036, 3.592], [1.412, 6.148, 0.571], [9.343, 8.965, 3.386], [8.817, 6.06, 0.481], [4.697, 6.418, 6.188], [10.464, 5.405, 9.12], [1.704, 8.488, 3.104], [4.433, 3.296, 4.862], [3.442, 8.438, 10.597], [4.186, 3.62, 1.377], [7.321, 10.875, 8.972], [1.075, 3.4, 2.91]], "O": [[10.567, 7.842, 4.446], [7.674, 0.55, 7.022], [3.821, 7.929, 6.966], [4.504, 5.2, 0.265], [3.025, 9.501, 9.013], [8.145, 1.836, 9.115], [6.181, 4.669, 5.251], [6.975, 5.699, 10.517], [9.833, 1.813, 7.0], [7.694, 2.581, 4.467], [10.744, 7.523, 8.624], [9.315, 9.847, 8.632], [4.321, 3.116, 6.827], [8.824, 5.733, 8.168], [6.592, 7.31, 6.439], [2.154, 6.981, 9.966], [10.799, 2.577, 4.108], [8.106, 1.154, 2.169], [5.126, 7.394, 10.128], [10.612, 4.501, 2.249], [7.663, 7.988, 4.087], [8.606, 7.817, 10.239], [5.03, 5.445, 7.899], [6.59, 9.187, 8.306], [0.815, 0.761, 6.184], [5.124, 1.478, 4.744], [11.044, 9.389, 2.096], [2.449, 7.927, 1.167], [9.796, 11.135, 0.601], [3.34, 5.141, 5.3], [1.412, 6.03, 6.9], [1.517, 1.998, 10.087], [3.174, 1.674, 0.987], [1.403, 10.309, 4.186], [3.203, 10.795, 5.967], [7.932, 9.737, 2.014], [5.472, 0.024, 2.551], [7.288, 11.152, 11.038], [0.781, 9.508, 6.693], [9.047, 10.453, 4.661], [1.03, 4.571, 10.448], [10.996, 9.185, 10.564], [2.697, 2.571, 3.961], [4.642, 9.647, 0.466], [10.696, 6.468, 11.065], [1.33, 10.981, 0.472], [0.43, 3.723, 8.224], [8.675, 4.905, 4.554], [9.302, 4.443, 10.482], [6.102, 6.981, 1.449], [0.797, 4.883, 4.649], [5.421, 0.248, 9.101], [7.839, 4.551, 1.635], [0.619, 2.07, 1.506], [2.145, 7.308, 4.658], [0.732, 6.723, 2.454], [5.311, 7.325, 4.316], [6.022, 9.776, 5.242], [2.299, 4.508, 1.678], [5.662, 3.288, 9.176], [9.051, 6.908, 2.338], [5.038, 4.179, 3.029], [5.731, 2.571, 0.69], [7.799, 3.414, 6.919], [3.513, 9.335, 3.128], [3.071, 3.809, 8.949]], "Si": [[1.612, 10.569, 5.783], [5.627, 6.313, 0.045], [1.873, 5.904, 5.382], [8.267, 11.079, 1.161], [1.631, 1.426, 0.44], [1.567, 3.495, 9.404], [9.891, 8.572, 9.53], [6.461, 8.243, 5.118], [11.091, 10.166, 0.663], [4.55, 3.882, 8.233], [8.32, 1.997, 7.519], [7.627, 3.912, 5.392]], "Y": [[4.598, 9.989, 7.517], [9.073, 2.998, 2.762], [0.362, 2.819, 6.12], [7.267, 3.397, 10.501], [3.564, 0.261, 3.748], [7.094, 7.001, 8.594], [6.798, 5.776, 3.206], [5.068, 0.562, 0.141], [1.71, 7.907, 7.948], [9.993, 10.761, 6.619], [5.466, 9.015, 2.336], [6.988, 0.476, 4.177]]}}, "structure_relaxed_by_dft": {"cubic_cell_side_angstrom": 11.154, "positions_angstrom": {"Hf": [[10.392, 6.032, 3.604], [1.415, 6.144, 0.579], [9.328, 8.962, 3.369], [8.814, 6.053, 0.482], [4.707, 6.389, 6.185], [10.474, 5.403, 9.109], [1.687, 8.474, 3.106], [4.435, 3.297, 4.852], [3.424, 8.44, 10.582], [4.177, 3.618, 1.399], [7.316, 10.855, 8.957], [1.069, 3.404, 2.9]], "O": [[10.571, 7.851, 4.426], [7.656, 0.548, 7.013], [3.829, 7.902, 6.967], [4.492, 5.19, 0.267], [3.012, 9.497, 8.991], [8.151, 1.82, 9.117], [6.172, 4.681, 5.262], [6.967, 5.685, 10.504], [9.814, 1.816, 6.982], [7.674, 2.598, 4.461], [10.736, 7.506, 8.61], [9.303, 9.831, 8.625], [4.328, 3.124, 6.821], [8.832, 5.71, 8.144], [6.601, 7.288, 6.424], [2.145, 6.976, 9.948], [10.783, 2.576, 4.099], [8.099, 1.152, 2.162], [5.112, 7.397, 10.122], [10.594, 4.51, 2.246], [7.644, 8.002, 4.072], [8.606, 7.799, 10.233], [5.049, 5.433, 7.912], [6.587, 9.16, 8.294], [0.818, 0.779, 6.165], [5.108, 1.473, 4.737], [11.027, 9.374, 2.085], [2.431, 7.926, 1.163], [9.792, 11.128, 0.578], [3.334, 5.129, 5.305], [1.392, 6.004, 6.909], [1.51, 1.983, 10.069], [3.164, 1.68, 0.985], [1.382, 10.3, 4.17], [3.193, 10.765, 5.949], [7.943, 9.712, 1.978], [5.479, 0.015, 2.555], [7.276, 11.148, 11.018], [0.765, 9.508, 6.682], [9.028, 10.448, 4.649], [1.04, 4.561, 10.448], [11.002, 9.165, 10.548], [2.716, 2.585, 3.915], [4.615, 9.653, 0.468], [10.689, 6.462, 11.057], [1.337, 10.965, 0.479], [0.432, 3.716, 8.223], [8.68, 4.919, 4.574], [9.293, 4.443, 10.468], [6.101, 6.971, 1.444], [0.795, 4.878, 4.638], [5.416, 0.234, 9.086], [7.829, 4.545, 1.636], [0.6, 2.082, 1.49], [2.135, 7.301, 4.67], [0.73, 6.712, 2.454], [5.298, 7.315, 4.316], [6.003, 9.769, 5.263], [2.298, 4.516, 1.685], [5.674, 3.251, 9.18], [9.031, 6.9, 2.347], [5.041, 4.202, 3.04], [5.72, 2.572, 0.715], [7.774, 3.41, 6.925], [3.503, 9.315, 3.124], [3.085, 3.788, 8.955]], "Si": [[1.6, 10.565, 5.767], [5.615, 6.303, 0.039], [1.868, 5.892, 5.39], [8.264, 11.071, 1.146], [1.621, 1.425, 0.441], [1.573, 3.486, 9.397], [9.889, 8.557, 9.518], [6.448, 8.238, 5.116], [11.083, 10.153, 0.655], [4.567, 3.87, 8.239], [8.305, 1.994, 7.52], [7.622, 3.924, 5.399]], "Y": [[4.598, 9.977, 7.496], [9.062, 2.991, 2.758], [0.346, 2.834, 6.116], [7.28, 3.378, 10.518], [3.56, 0.257, 3.734], [7.095, 6.979, 8.578], [6.798, 5.782, 3.202], [5.057, 0.569, 0.126], [1.711, 7.907, 7.928], [9.979, 10.753, 6.603], [5.454, 9.001, 2.329], [6.977, 0.479, 4.188]]}}, "run_times": ["melt and quench on the learned potential PET-MAD-S 1.6 (with VASP's single points, to correct its pressure), 6 runs (96 to 102 atoms): 6,607 to 10,353 s each on 4 vCPUs (AMD EPYC).", "r²SCAN+rVV10 relaxation in VASP, 6 runs (96 to 102 atoms): 234 to 477 s each on 16 vCPUs (AMD EPYC, Intel Xeon).", "r²SCAN response to a field in VASP, 4 runs (96 to 102 atoms): 892 to 1,740 s each on 16 vCPUs (AMD EPYC, Intel Xeon).", "r²SCAN+rVV10 force constants in VASP, 4 runs (96 to 102 atoms): 483 to 1,546 s each on 16 vCPUs (AMD EPYC, Intel Xeon).", "r²SCAN+rVV10 elastic constants in VASP, 6 runs (96 to 102 atoms): 704 to 1,409 s each on 16 vCPUs (AMD EPYC, Intel Xeon).", "HSE06 levels in VASP, 4 runs (96 to 102 atoms): 180 to 244 s each on 16 vCPUs (AMD EPYC, Intel Xeon).", "r²SCAN optical spectrum in VASP, 4 runs (96 to 102 atoms): 384 to 739 s each on 16 vCPUs (AMD EPYC)."]}